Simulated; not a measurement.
{"reaction": "MgClI → MgCl + I", "what": "Loss of I from chloroiodomagnesium as a radical, in the gas", "about": "Each species is calculated as one uncharged molecule in vacuum, in its lowest form found, whatever its form in a real solid, liquid or vapour. Molecules are chosen to fill series, and some have never been made.", "series": ["Loss of I from MClI as a radical, in the gas", "Loss of X from MgClX as a radical, in the gas", "Loss of I from MgIZ as a radical, in the gas"], "method": {"program": "The DFT code, in Gaussian basis sets, with all electrons and scalar relativity (X2C).", "structures": "Shapes, conformers and spins were searched with the learned potential OrbMol-v2. The lowest few of each spin were then relaxed in PBE0-D3(BJ), which also gave the harmonic vibrations. That used x2c-TZVPPall on C and H, and the energies' basis on other atoms.", "energies": "Single points on those structures, each with a search for lower electronic states, in x2c-TZVPPall (quadruple zeta from K on) with added diffuse functions, and with no counterpoise correction. Open shells are unrestricted, and so is a singlet where that lowers it. Each species has the spin that is lowest in ωB97M-V, which is the main method. ωB97M(2) is a double hybrid.", "CCSD(T)": "On restricted Hartree–Fock orbitals, in x2c-TZVPPall, plus MP2's change on going to x2c-QZVPPall with added diffuse functions. Hf to Hg instead have cc-pwCVTZ-PP and cc-pwCVQZ-PP, with core potentials. The valence is correlated, with any shells just under it, and the rest is frozen. It isn't extrapolated to a complete basis.", "thermal_terms": "An ideal gas at 1 bar, of rigid rotors with PBE0-D3(BJ)'s unscaled harmonic vibrations. The entropy of modes under about 100 cm⁻¹ is damped by Grimme's formula. Only one conformer counts, so entropies and free energies of floppy molecules are rough. All the methods share these terms, and the spin–orbit shift.", "charges_and_bond_orders": "Intrinsic charges and spin populations come from the DFT code's own form of intrinsic atomic orbitals, and bond orders are Wiberg–Mayer indices in similar orbitals.", "spin_orbit_coupling": "Its shift is that of self-consistent two-component PBE0, in a triple-zeta basis with spin–orbit core potentials on heavy atoms. A light degenerate radical has its first-order lowering instead, and a free F, Cl or Br atom has its hydride's shift plus that lowering (an atom's from the DFT code's built-in PBE atom)."}, "check_against_measurements": "This reaction counts as unchecked, as the check had too few cases like it. On 36 measured main-group bond enthalpies (nearly all to H, halogens or alkyls, and none of them to Ga or In), ωB97M-V is off by a mean of 10 kJ/mol (3.1%), and passes the marks that were set beforehand.", "check_of_the_search": "Of 139 random reactions that were searched again, with 2.5 times the effort and other random starts, 0 of 263 species and 2 of 32 saddles came out over 4 kJ/mol lower. The largest fall in a barrier was 41 kJ/mol (13%). The reaction enthalpies moved by a mean of 0.1 kJ/mol (0.04%). That leaves out 1 whose repeat hadn't ended.", "products_less_reactants": {"enthalpy_at_298_K_kJ_per_mol": {"ωB97M-V": 324.1, "PBE0-D3(BJ)": 319.1, "r²SCAN-D4": 321.0, "ωB97M(2)": 318.4, "CCSD(T)": 325.5}, "agreement": "The 5 values agree on its sign. They span 7 kJ/mol, or 2% of ωB97M-V's.", "its_parts_kJ_per_mol": {"ωB97M-V electronic energy": 358.0, "spin–orbit shift": -31.9, "PBE0-D3(BJ) zero-point energy": -3.1, "heating to 298 K": 1.1}, "PBE0-D3(BJ)_entropy_at_298_K_J_per_mol_K": 120, "ωB97M-V_Gibbs_energy_at_1_bar_kJ_per_mol": {"298 K": 288, "500 K": 263, "700 K": 238}, "D3(BJ)_dispersion's_part_of_PBE0's_value_kJ_per_mol": 3.5}, "the_broken_bond_in_PBE0-D3(BJ)": {"ligand": "I", "distances_Å": {"Mg–I": 2.524}, "bond_order": 0.52, "relaxed_force_constant_N_per_m": 145, "ligand's_intrinsic_charge_e": -0.71, "ligand's_Bader_charge_e": -0.8, "electronic_energy_to_part_the_unrelaxed_fragments_kJ_per_mol": 353, "their_relaxation_afterwards_kJ_per_mol": {"the rest": -1, "the ligand": 0}}, "ceilings_on_the_rate": {"method": "A rough ceiling, as no path was searched: the equilibrium constant, times the rate at which the two products would rejoin if every collision of hard spheres 5 Å across did so, and at most kT/h. A barrier to rejoining, a change of spin or the need to line up makes the real rate lower, perhaps by powers of ten. It's the forward rate alone, in the high-pressure limit, so a small molecule at a reactor's pressure can be far slower, and a surface far faster. The rates aren't checked against measurements, and an error of 10 kJ/mol changes one 8-fold at 300 °C. The methods share their entropies, whose error can be tenfold too, and isn't in the spread.", "200 °C": {"log10_of_the_rate_per_s": {"ωB97M-V": -19.6, "PBE0-D3(BJ)": -19.1, "r²SCAN-D4": -19.3, "ωB97M(2)": -19.0, "CCSD(T)": -19.8}, "spread_across_methods_in_powers_of_ten": 0.8, "in_ωB97M-V": {"set_by": "the products' parting", "ΔH_kJ_per_mol": 324, "log10_of_the_prefactor_of_exp(−ΔH/RT)_per_s": 16.1}}, "300 °C": {"log10_of_the_rate_per_s": {"ωB97M-V": -13.4, "PBE0-D3(BJ)": -13.0, "r²SCAN-D4": -13.1, "ωB97M(2)": -12.9, "CCSD(T)": -13.5}, "spread_across_methods_in_powers_of_ten": 0.6, "in_ωB97M-V": {"set_by": "the products' parting", "ΔH_kJ_per_mol": 323, "log10_of_the_prefactor_of_exp(−ΔH/RT)_per_s": 16.1}}, "400 °C": {"log10_of_the_rate_per_s": {"ωB97M-V": -9.0, "PBE0-D3(BJ)": -8.6, "r²SCAN-D4": -8.8, "ωB97M(2)": -8.6, "CCSD(T)": -9.1}, "spread_across_methods_in_powers_of_ten": 0.6, "in_ωB97M-V": {"set_by": "the products' parting", "ΔH_kJ_per_mol": 323, "log10_of_the_prefactor_of_exp(−ΔH/RT)_per_s": 16.0}}}, "species": [{"species": "MgClI", "name": "chloroiodomagnesium", "formula": "ClIMg", "spin": "singlet", "starts_relaxed": {"by the learned potential": 8, "by DFT, until clearly higher": 3}, "in_PBE0-D3(BJ)": {"bonds_to_the_centre": [{"ligand": "Cl", "count": 1, "distances_Å": {"Mg–Cl": 2.171}, "bond_order": 0.37, "relaxed_force_constant_N_per_m": 207, "ligand's_intrinsic_charge_e": -0.8}, {"ligand": "I", "count": 1, "distances_Å": {"Mg–I": 2.524}, "bond_order": 0.52, "relaxed_force_constant_N_per_m": 145, "ligand's_intrinsic_charge_e": -0.71}], "angles_degrees": {"Cl–Mg–I": [180]}, "centre's_charge_e": {"intrinsic": 1.51, "Bader": 1.65}, "dipole_moment_D": 0.52, "highest_filled_level_eV": -7.9, "orbital_gap_eV": 6.03, "zero_point_energy_kJ_per_mol": 5.8, "entropy_at_298_K_J_per_mol_K": 294, "strongest_harmonic_infrared_bands_[cm⁻¹,km/mol]": [[219, 1], [558, 150]], "atoms_Å": "Mg 0.000 0.000 0.000; Cl 2.030 -0.185 0.746; I -2.361 0.215 -0.868"}}, {"species": "MgCl", "name": "magnesium monochloride", "formula": "ClMg", "spin": "doublet", "⟨S²⟩_in_ωB97M-V": 0.751, "starts_relaxed": {"by the learned potential": 8, "by DFT, until clearly higher": 1}, "in_PBE0-D3(BJ)": {"bonds_to_the_centre": [{"ligand": "Cl", "count": 1, "distances_Å": {"Mg–Cl": 2.211}, "bond_order": 0.33, "relaxed_force_constant_N_per_m": 173, "ligand's_intrinsic_charge_e": -0.87}], "centre's_charge_e": {"intrinsic": 0.87, "Bader": 0.87}, "centre's_intrinsic_spin_population": 0.88, "dipole_moment_D": 3.41, "highest_filled_level_eV": -5.79, "orbital_gap_eV": 2.95, "zero_point_energy_kJ_per_mol": 2.7, "entropy_at_298_K_J_per_mol_K": 234, "strongest_harmonic_infrared_bands_[cm⁻¹,km/mol]": [[452, 73]], "atoms_Å": "Mg 0.000 0.000 0.000; Cl 0.024 0.766 2.074"}}, {"species": "I", "name": "iodine atom", "formula": "I", "smiles": "[I]", "spin": "doublet", "⟨S²⟩_in_ωB97M-V": 0.753}], "run_times": ["search over shapes, conformers and spins, with the learned potential OrbMol-v2, 2 runs (2 to 3 atoms): 17 to 18 s each on 4 vCPUs (AMD EPYC).", "PBE0-D3(BJ) relaxations and vibrations, in the DFT code, 3 runs (1 to 3 atoms): 6 to 88 s each on 4 vCPUs (AMD EPYC).", "single points in four functionals, with PBE0's charges and bond orders, in the DFT code, 3 runs (1 to 3 atoms): 7 to 41 s each on 4 vCPUs (AMD EPYC).", "PBE0 single points without and with spin–orbit coupling, in the DFT code, 3 runs (1 to 3 atoms): 4 to 12 s each on 4 vCPUs (AMD EPYC).", "CCSD(T) in a triple-zeta basis, and MP2 in a quadruple-zeta one, in the DFT code (3 atoms): 10 s on 8 vCPUs (AMD EPYC).", "CCSD(T) in a triple-zeta basis, and MP2 in a quadruple-zeta one, in the DFT code, 2 runs (1 to 2 atoms): 5 to 9 s each on 4 vCPUs (AMD EPYC).", "PBE0-D3(BJ) single points of the two unrelaxed fragments, in the DFT code (2 atoms): 7 s on 4 vCPUs (AMD EPYC)."]}